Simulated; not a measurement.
{"formula": "PbTe", "space_group": "Fm-3m", "property": "sound speeds, the Debye temperature, and rough estimates of the thermal conductivity", "method": {"name": "Christoffel's equation for sound, starting from the crystal as relaxed in r²SCAN+D3", "program": "dft", "run_in": "r²SCAN+D3", "by_quantity": ["Debye temperature, longitudinal speed of sound, transverse speed of sound: r²SCAN+D3, from the elastic constants"], "in_general": "The elastic constants, from strained cells in the ground state's own method, give the speeds and the Debye temperature. Cahill's model gives the conductivity of a glass, and Slack's formula a rough one for the crystal, with no scattering calculated and the anharmonicity guessed from Poisson's ratio. In our test on 51 measured crystals, with r²SCAN's elastic constants, Slack's was typically off by a factor of 2.6, either way. The ground state's own program gives the stresses. Our own scripts fit the elastic constants to them, and apply the published formulas."}, "values": {"longitudinal_sound_speed_of_a_polycrystal_in_km/s": 3.14, "shear_sound_speed_of_a_polycrystal_in_km/s": 1.84, "Debye_mean_of_the_sound_speeds_in_km/s": 1.94, "highest_sound_speed_in_any_direction_in_km/s": 3.88, "lowest_sound_speed_in_any_direction_in_km/s": 1.38, "acoustic_impedance_of_a_polycrystal_in_MRayl": 25.5, "Debye_temperature_from_the_elastic_constants_in_K": 178, "least_lattice_thermal_conductivity_at_300_K_by_Cahill's_model_in_W/(m_K)": 0.35, "lattice_thermal_conductivity_at_300_K_by_Slack's_formula_in_W/(m_K)": 9.8}, "structure": {"cell": {"a": 6.493}, "sites": [["Pb", "4a", 0, 0, 0], ["Te", "4b", 0.5, 0.5, 0.5]], "relaxed_in": "r²SCAN+D3", "starting_structure": "a measured one from the Crystallography Open Database"}, "notes_on_the_results": {"notes": ["Sound, from the elastic constants by the DFT code's r²SCAN+D3: in a polycrystal 3.14 km/s lengthwise and 1.84 in shear, from a bulk modulus of 43.5 GPa, a shear modulus of 27.5 GPa and a density of 8.12 g/cm³. Its acoustic impedance is 25.5 MRayl.", "The three waves' speeds in km/s are 3.88, 1.38 and 1.38 along a. Over all directions they range from 1.38 to 3.88.", "Debye temperature: 178 K, from a mean speed of 1.94 km/s, which is over the single crystal's directions and weights the slowest waves most.", "Cahill's model gives 0.35 W/(m K) at 300 K for the conductivity that its lattice would have as a glass, which is roughly the least that it could have.", "Slack's formula gives 9.8 W/(m K) at 300 K, for 2 atoms in the primitive cell and a Grüneisen parameter of 1.45, which is only guessed from Poisson's ratio, 0.24. No scattering of phonons was calculated."]}, "run_times": {"this_calculation": ["r²SCAN+D3 relaxation in a fixed cell for the elastic constants, 2 runs (2 atoms, 7×7×7 k-mesh, 1 step): 4 to 20 s each on 4 vCPUs (Intel Xeon)."]}}